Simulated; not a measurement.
{"what": "The passage of one Pb atom through monolayer 1H-MoTe₂ with no defect.", "series": ["Metals through monolayer 1H-MoTe₂ with no defect (the metal changes)", "Pb through openings in monolayer 1H-MoTe₂ (the opening changes)", "Pb through sheets with no defect (the sheet changes)"], "method": "Plane-wave PAW DFT in our DFT code, with a smooth cutoff about 450 eV, Gaussian smearing of 0.01 eV, a dipole correction and a search for lower electronic states at each minimum and top. Structures, and every value that names no other method, are from r²SCAN+rVV10 on Γ alone, at its own lattice constant. The values of HSE06+rVV10, rev-vdW-DF2, RPBE are single points at those structures, and not their own minima or saddles. HSE06's rVV10 has our DFT code's own fitted damping. RPBE has no dispersion. Each value under energies includes the change that r²SCAN+rVV10 gave on a Γ-centred 3×3 k-mesh. The periodic cell is neutral, with one guest, and the sheet free-standing, with no substrate, metal film or field. Energies are static, with no zero-point or thermal terms, and with collinear spin and no spin–orbit coupling.", "search": "The learned potential PET-MAD-S 1.6 proposed the structures: it dropped the atom on up to ten spots of each face (or of one, where they're alike) and put it at 16 random places in the sheet, all within 2.6 Å of the cell's middle, and relaxed 7 ways through, of which 1 had its minima relaxed in DFT. The minima and tops given here were then relaxed in r²SCAN+rVV10, with every atom free and the cell fixed, the tops by a climbing elastic band. The atom was also dropped on any of the usual sites that those lacked in r²SCAN+rVV10 itself. The path is the lowest over all those hops, which may be joined through copies by symmetry. Hops that looked far lower than the highest weren't climbed. No path was tried on which the atom stays behind in place of one of the sheet's, so a lower route may exist. The landings and the path were chosen on the coarser k-mesh. In choosing the deepest minimum, one more within 0.15 eV of the lowest was also compared on the finer one.", "lab_check": "The barriers are unchecked, as we found no measured one for a metal's passage through a known opening. Against related measurements, mostly on supported sheets or bulk crystals, r²SCAN+rVV10 missed two of our marks. Taking a top under the free atom's energy plus 0.3 eV as passable, it gave 4 of 5 reported outcomes (3 of them inferred with DFT's help), but not the only one that was blocked, Au at bilayer silica. For K on graphene it gave a binding 46% (0.46 eV) stronger, and a height just over 7% lower, than those on graphite, against marks of 25% and 7%. It met our marks on 6 bond lengths in graphene's holes (1.2% off on average; 4 are EXAFS fits of N-doped carbon powders) and on adatoms' sites and magnetism (5 of 6 right, but not Co's site).", "known_errors": "The search can miss a lower path or minimum. A second one, with other random starts and twice the effort, moved 5 of 58 random cases' barriers by over 0.1 eV: one down by 0.4 eV (53%), and four up by 8 to 14%. Another learned potential led DFT to a barrier over 0.1 eV lower in 2 of 27 (by 4 to 5%), and to such a deeper minimum in 1 of 28 (by 7% of its binding). Cells about twice as large moved 10 barriers by 0.05 eV on average (1.5% of their mean, but 45% of the smallest), and their binding energies by up to 7%, though the cases that depend most on the k-mesh weren't among them. In 4 cases VASP, on the same structures, differed by up to 0.02 eV in the barrier (at most 8%) and up to 0.13 eV in the binding energy (29% of that one).", "definitions": "A minimum counts if the guest has pulled none of the sheet's atoms from its place, or else only where no other was found. A landing is the lowest such one that an atom dropped from that side relaxed into, which can lie within the sheet, or at which the proposed paths stopped at over 2.3 Å from the middle on that side, if the way from there has the same top. A barrier is the path's top over that landing, so it leaves out the energy to get away again afterwards. The binding energy is the free atom's and the empty sheet's, less that of the deepest minimum that counts, which needn't lie on the path. A height is over the sheet's middle plane, as that lies about the atom. The solid metal is fcc Pb.", "empty_sheet": {"cell": "Mo21Te42", "unstrained_lattice_constant_A": 3.54, "faces_are_alike": true, "widest_straight_channel_radius_to_the_nuclei_A": 2.04, "cell_moment_muB": {"r²SCAN+rVV10": 0.0, "HSE06+rVV10": 0.0, "rev-vdW-DF2": 0.0, "RPBE": 0.0}, "highest_filled_and_lowest_empty_level_from_the_upper_vacuum_eV": {"r²SCAN+rVV10": [-5.07, -3.9], "HSE06+rVV10": [-5.31, -3.77]}}, "free_atom_moment_muB": {"r²SCAN+rVV10": 2.0, "HSE06+rVV10": 2.0, "rev-vdW-DF2": 2.0, "RPBE": 2.0}, "energies": {"barrier_from_above_eV": {"r²SCAN+rVV10": 3.58, "HSE06+rVV10": 2.82, "rev-vdW-DF2": 3.65, "RPBE": 4.05}, "binding_energy_eV": {"r²SCAN+rVV10": 1.13, "HSE06+rVV10": 1.19, "rev-vdW-DF2": 1.14, "RPBE": 0.66}, "top_over_the_free_atom_eV": {"r²SCAN+rVV10": 2.45, "HSE06+rVV10": 1.63, "rev-vdW-DF2": 2.51, "RPBE": 3.39}, "deepest_minimum_over_the_solid_metal_eV": {"r²SCAN+rVV10": 1.97}, "top_over_the_solid_metal_eV": {"r²SCAN+rVV10": 5.55}}, "agreement": {"barrier_from_above": "The 4 functionals span 1.23 eV (34% of r²SCAN+rVV10's value), and agree on the sign.", "binding_energy": "The 4 functionals span 0.53 eV (47% of r²SCAN+rVV10's value), and agree on the sign.", "top_over_the_free_atom": "The 4 functionals span 1.76 eV (72% of r²SCAN+rVV10's value), and agree on the sign."}, "rates": {"about": "log₁₀ of the passages a second of an atom at the upper landing, by Arrhenius's law with an assumed, and not calculated, attempt frequency of 10¹³ per second. It leaves out getting away on the far side, and the atom's leaving by easier ways.", "at_100_C": {"r²SCAN+rVV10": -35.4, "HSE06+rVV10": -25.1, "rev-vdW-DF2": -36.3, "RPBE": -41.7, "spread_in_decades": 16.6}, "at_400_C": {"r²SCAN+rVV10": -13.8, "HSE06+rVV10": -8.1, "rev-vdW-DF2": -14.3, "RPBE": -17.3, "spread_in_decades": 9.2}}, "landing_from_above": {"height_A": 4.64, "nearest_neighbours_A": {"Te": [2.91]}, "guest_hirshfeld_moment_muB": 1.38, "guest_bader_charge_e": 0.16, "largest_move_of_a_sheet_atom_A": 0.09, "cell_moment_muB": {"r²SCAN+rVV10": 2.0, "HSE06+rVV10": 2.0, "rev-vdW-DF2": 2.0, "RPBE": 2.0}, "highest_filled_and_lowest_empty_level_from_the_upper_vacuum_eV": {"r²SCAN+rVV10": [-4.4, -3.81], "HSE06+rVV10": [-4.55, -3.67]}}, "top_of_the_path": {"height_A": 1.71, "nearest_neighbours_A": {"Te": [2.75, 2.87, 2.89], "Mo": [2.84]}, "guest_hirshfeld_moment_muB": 0.12, "guest_bader_charge_e": 0.45, "sheet_bonds_opened": ["Mo–Te from 2.72 to 5.33 Å", "Mo–Te from 2.72 to 3.48 Å"], "sheet_bonds_made": ["Mo–Mo from 3.54 to 2.65 Å", "Mo–Te from 4.46 to 2.84 Å", "Mo–Te from 4.46 to 3.04 Å", "Mo–Mo from 3.54 to 2.66 Å"], "largest_move_of_a_sheet_atom_A": 1.6, "cell_moment_muB": {"r²SCAN+rVV10": 2.0, "HSE06+rVV10": 2.0, "rev-vdW-DF2": 0.0, "RPBE": 0.0}, "highest_filled_and_lowest_empty_level_from_the_upper_vacuum_eV": {"r²SCAN+rVV10": [-4.57, -4.25], "HSE06+rVV10": [-4.8, -4.23]}, "energy_of_bending_the_sheet_alone_eV": 4.87}, "path": {"about": "From above to below, in r²SCAN+rVV10, without the finer mesh. Energies count from the landing from above, and the images' include the smearing's entropy.", "steps": [{"minimum_eV": 0.0, "height_A": 4.64, "nearest_neighbours_A": {"Te": [2.91]}}, {"hop": "a copy of another by symmetry", "top_eV": 3.44, "images_height_A": [4.64, 4.47, 3.9, 3.73, 3.53, 2.83, 1.71, 0.61, 0.0], "images_eV": [0.0, 0.04, 0.56, 1.64, 1.54, 2.21, 3.46, 2.1, 1.51], "images_cell_moment_muB": [2.0, 2.0, 2.0, 2.0, 0.0, 0.0, 0.0, 0.0, 0.0], "its_dips_relaxed": [{"minimum_eV": 1.46, "height_A": 3.72, "nearest_neighbours_A": {"Te": [2.9, 3.0, 3.0]}}]}, {"minimum_eV": 1.51, "height_A": -0.0, "nearest_neighbours_A": {"Mo": [2.63, 2.78], "Te": [2.8, 2.8]}}, {"hop": "climbed", "top_eV": 3.44, "images_height_A": [-0.0, -0.61, -1.71, -2.83, -3.53, -3.73, -3.9, -4.47, -4.64], "images_eV": [1.51, 2.1, 3.46, 2.21, 1.54, 1.64, 0.56, 0.04, 0.0], "images_cell_moment_muB": [0.0, 0.0, 0.0, 0.0, 0.0, 2.0, 2.0, 2.0, 2.0], "its_dips_relaxed": [{"minimum_eV": 1.46, "height_A": -3.72, "nearest_neighbours_A": {"Te": [2.9, 3.0, 3.0]}}]}, {"minimum_eV": 0.0, "height_A": -4.64, "nearest_neighbours_A": {"Te": [2.91]}}], "higher_paths_tops_eV": [3.48]}, "structures": {"about": "Cartesian positions in Å, from r²SCAN+rVV10, of the guest and of 24 of the sheet's atoms about its way.", "cell": [[15.928, 3.065, 0.0], [-10.619, 12.261, 0.0], [0.0, 0.0, 18.0]], "empty": ["Mo 0.00 2.04 0.00", "Te 1.77 1.02 1.80", "Te 1.77 1.02 -1.80", "Te 0.00 4.09 1.80", "Te 0.00 4.09 -1.80", "Mo 3.54 2.04 0.00", "Mo -3.54 -4.09 0.00", "Te -1.77 -5.11 1.80", "Te -1.77 -5.11 -1.80", "Mo -5.31 -1.02 0.00", "Te -3.54 -2.04 1.80", "Te -3.54 -2.04 -1.80", "Te -5.31 1.02 1.80", "Te -5.31 1.02 -1.80", "Mo 0.00 -4.09 0.00", "Mo -1.77 -1.02 0.00", "Te 0.00 -2.04 1.80", "Te 0.00 -2.04 -1.80", "Mo -3.54 2.04 0.00", "Te -1.77 1.02 1.80", "Te -1.77 1.02 -1.80", "Mo 1.77 -1.02 0.00", "Te 3.54 -2.04 1.80", "Te 3.54 -2.04 -1.80"], "landing_from_above": ["Pb -1.63 1.01 4.62", "Mo 0.05 2.07 -0.02", "Te 1.77 1.03 1.81", "Te 1.78 1.02 -1.81", "Te 0.00 4.09 1.81", "Te 0.00 4.10 -1.81", "Mo 3.54 2.03 0.00", "Mo -3.55 -4.08 0.00", "Te -1.77 -5.11 1.79", "Te -1.77 -5.11 -1.79", "Mo -5.29 -1.01 0.00", "Te -3.54 -2.05 1.81", "Te -3.55 -2.05 -1.81", "Te -5.31 1.02 1.81", "Te -5.32 1.02 -1.81", "Mo 0.01 -4.08 0.00", "Mo -1.77 -1.08 -0.01", "Te 0.00 -2.05 1.81", "Te 0.01 -2.05 -1.81", "Mo -3.59 2.07 -0.01", "Te -1.77 1.02 1.71", "Te -1.77 1.02 -1.77", "Mo 1.75 -1.01 0.00", "Te 3.53 -2.04 1.79", "Te 3.54 -2.04 -1.78"], "top_of_the_path": ["Pb -1.81 -0.55 2.01", "Mo 0.04 2.34 0.28", "Te 1.81 1.04 1.88", "Te 1.63 1.08 -1.64", "Te 0.16 4.49 1.91", "Te -0.02 4.10 -1.75", "Mo 3.51 2.08 0.01", "Mo -3.84 -4.26 -0.11", "Te -1.75 -5.00 1.62", "Te -1.75 -4.99 -1.83", "Mo -5.55 -1.08 0.07", "Te -4.01 -2.38 1.92", "Te -3.70 -2.07 -1.74", "Te -5.37 1.00 1.90", "Te -5.17 1.03 -1.62", "Mo 0.33 -4.25 -0.12", "Mo -1.77 -2.62 0.07", "Te 0.45 -2.35 1.91", "Te 0.15 -2.06 -1.76", "Mo -3.58 2.31 0.30", "Te -1.74 2.17 2.43", "Te -1.76 0.73 -0.89", "Mo 1.98 -1.05 0.05", "Te 3.70 -2.10 1.80", "Te 3.56 -2.02 -1.90"]}, "run_times": ["relaxation with r²SCAN+rVV10 in our DFT code (3 atoms): 9 s on 8 vCPUs (AMD EPYC).", "starting structures, relaxed by the learned potential PET-MAD-S 1.6 (63 atoms): 33 s on 4 vCPUs (AMD EPYC).", "r²SCAN+rVV10 relaxations in our DFT code, with searches for lower electronic states, 9 runs (63 to 64 atoms): 117 to 824 s each on 16 vCPUs (AMD EPYC, Intel Xeon).", "a search for resting places and paths, by the learned potential PET-MAD-S 1.6 (64 atoms): 701 s on 8 vCPUs (Intel Xeon).", "r²SCAN+rVV10 climbing elastic band in our DFT code, with a search for lower electronic states at its top, 3 runs (64 atoms): 1,525 to 8,972 s each on 16 vCPUs (AMD EPYC, Intel Xeon).", "single points in our DFT code, with searches for lower electronic states, by r²SCAN+rVV10, rev-vdW-DF2, RPBE, 5 runs (1 to 64 atoms): 247 to 1,791 s each on 16 vCPUs (AMD EPYC, AMD EPYC 9755, Intel Xeon).", "HSE06+rVV10 single point in our DFT code, started from r²SCAN+rVV10's, with searches for lower electronic states, 2 runs (64 atoms): 1,671 to 4,352 s each on 16 vCPUs (AMD EPYC).", "single points in our DFT code, with searches for lower electronic states, by r²SCAN+rVV10 (63 atoms): 356 s on 16 vCPUs (AMD EPYC).", "HSE06+rVV10 single point in our DFT code, started from r²SCAN+rVV10's, with searches for lower electronic states, 2 runs (1 to 63 atoms): 20 to 39 s each on one H200.", "r²SCAN+rVV10 relaxation of the solid metal in our DFT code (1 atoms): 16 s on 8 vCPUs (AMD EPYC)."]}